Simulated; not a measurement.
{"formula": "CaB2C2", "space_group": "I4/mcm", "property": "Seebeck coefficient against doping and temperature", "of": {"carriers": "holes"}, "method": {"name": "Boltzmann equation at a constant relaxation time, on r²SCAN's bands with spin–orbit coupling", "program": "The DFT code and BoltzTraP2 26.3.1", "known_error": "In our tests on 18 doped crystals with gaps under 1 eV in r²SCAN, it missed 76 measured coefficients by 24 μV/K in the median, and nine in ten by under 100."}, "notes": ["BoltzTraP2 interpolated the bands from 434 k-points that symmetry leaves distinct, and misses further points near the edges by about 1 meV.", "Each mass is that of one parabolic band with as many holes and the same conductivity or Seebeck coefficient. Those are of the holes alone, and count the undoped crystal's own among them.", "The values without an axis are for grains of all orientations side by side.", "While one sign of carrier conducts, the coefficient depends on how the relaxation time changes with energy, and not on its length. The second set of values has scattering in proportion to the density of states, which in doped crystals missed measurements by more, nearly always falling short, and sometimes had the wrong sign.", "Doping only moves the Fermi level in the static crystal's bands, which is crude at 10²¹ per cm³. Phonon drag and polarons are left out, and whether the crystal can be so doped or so heated isn't calculated."], "caution": "Some of these results are doubtful; see the notes after them.", "structure": {"cell": {"a": 5.346, "c": 7.391}, "sites": [["Ca", "4a", 0, 0, 0.25], ["B", "8h", 0.1385, 0.6385, 0], ["C", "8h", 0.3404, 0.8404, 0]], "relaxed_in": "r²SCAN", "starting_structure": "a calculated one from the Materials Project"}, "values": {"net_doping_per_cm3": [1e+18, 1e+19, 1e+20, 1e+21], "seebeck_coefficient_microvolt_per_K": {"300 K": [568, 371, 186, 67], "600 K": [623, 478, 286, 133], "900 K": [85, 434, 355, 184]}, "seebeck_coefficient_with_scattering_by_density_of_states_microvolt_per_K": {"300 K": [509, 313, 134, 22], "600 K": [491, 403, 212, 55], "900 K": [-199, 220, 263, 94]}, "seebeck_coefficient_by_axis_microvolt_per_K": {"a": {"300 K": [567, 370, 185, 66], "600 K": [628, 477, 285, 132], "900 K": [117, 444, 354, 183]}, "c": {"300 K": [569, 372, 187, 68], "600 K": [606, 480, 288, 135], "900 K": [-8, 401, 357, 186]}}, "conductivity_over_relaxation_time_1e18_per_ohm_m_s": {"300 K": [0.053, 0.52, 5.2, 47], "600 K": [0.052, 0.49, 4.8, 44], "900 K": [0.31, 0.53, 4.4, 41]}, "conductivity_over_relaxation_time_by_axis_1e18_per_ohm_m_s": {"a": {"300 K": [0.062, 0.62, 6.1, 55], "600 K": [0.061, 0.58, 5.7, 52], "900 K": [0.34, 0.62, 5.2, 47]}, "c": {"300 K": [0.033, 0.33, 3.3, 30], "600 K": [0.034, 0.31, 3.1, 29], "900 K": [0.24, 0.36, 2.9, 27]}}, "undoped_seebeck_coefficient_microvolt_per_K": {"600 K": 38, "900 K": 6}, "undoped_seebeck_coefficient_with_scattering_by_density_of_states_microvolt_per_K": {"600 K": -275, "900 K": -249}, "undoped_seebeck_coefficient_by_axis_microvolt_per_K": {"a": {"600 K": 85, "900 K": 38}, "c": {"600 K": -95, "900 K": -85}}, "undoped_conductivity_over_relaxation_time_1e18_per_ohm_m_s": {"600 K": 0.018, "900 K": 0.31}, "undoped_conductivity_over_relaxation_time_by_axis_1e18_per_ohm_m_s": {"a": {"600 K": 0.02, "900 K": 0.34}, "c": {"600 K": 0.014, "900 K": 0.24}}, "undoped_carriers_of_each_sign_per_cm3": {"600 K": 1.9e+17, "900 K": 3.2e+18}, "fermi_level_below_the_valence_band_top_eV": {"300 K": [-0.1, -0.04, 0.03, 0.18], "600 K": [-0.27, -0.15, -0.02, 0.15], "900 K": [-0.36, -0.28, -0.1, 0.11]}, "conductivity_mass_in_electron_masses": {"300 K": [0.54, 0.54, 0.55, 0.61], "600 K": [0.58, 0.58, 0.58, 0.64], "900 K": [0.64, 0.64, 0.64, 0.7]}, "seebeck_mass_in_electron_masses": {"300 K": [1.8, 1.8, 1.8, 2.3], "600 K": [2.1, 2.1, 2.1, 2.6], "900 K": [2.4, 2.4, 2.5, 2.8]}, "highest_power_factor_over_relaxation_time_1e10_W_per_m_K2_s": {"300 K": 21, "600 K": 78, "900 K": 140}, "doping_at_that_power_factor_per_cm3": {"300 K": 1e+21, "600 K": 1e+21, "900 K": 1e+21}, "seebeck_coefficient_at_that_power_factor_microvolt_per_K": {"300 K": 67, "600 K": 133, "900 K": 184}, "with_a_coefficient_of_at_least_100_microvolt_per_K": {"highest_power_factor_over_relaxation_time_1e10_W_per_m_K2_s": {"300 K": 20}, "doping_at_that_power_factor_per_cm3": {"300 K": 4e+20}, "seebeck_coefficient_at_that_power_factor_microvolt_per_K": {"300 K": 104}}, "gap_of_these_bands_eV": 0.67}, "ground_state": {"method": "r²SCAN", "program": "dft", "energy_above_hull_meV_per_atom": 0, "magnetic_order": "none"}, "notes_on_the_results": {"notes": ["The undoped crystal's own electrons and holes change the coefficient by 10 μV/K or more up to 10¹⁸ per cm³ at 600 K and up to 10¹⁹ at 900 K, and the second set's often at heavier doping and lower temperature too. Those values hang on the gap, and on giving electrons and holes the same relaxation time. r²SCAN usually makes a gap too narrow. HSE06 gives these bands a gap of 0.98 eV.", "The bands have a gap of 0.67 eV, against a gap of 0.67 eV without spin–orbit coupling.", "Within 0.3 eV of their top, the valence bands have maxima at a point near k = (0.3, 0.3, 0) (4 valleys). Here k is in the reciprocal axes of the conventional cell. Valleys with a barrier of under 15 meV between them count as one.", "The undoped values hang on the gap, and the coefficient above all on the assumption that electrons and holes have the same relaxation time. At 600 and 900 K the two sets disagree even in its sign, so the bands alone don't settle it. At 300 K the gap is too wide for the sums to give them.", "The highest power factor is sought among the dopings of 10¹⁷ to 10²¹ per cm³ that give the coefficient the carriers' own sign, and leave the Fermi level within 0.5 eV of the gap. At 300, 600 and 900 K it is still rising at one of those limits. At 300 K its coefficient is under 100 μV/K in size, so the carriers' own conduction of heat would leave a poor thermoelectric.", "The remaining notes are on the crystal's structure and ground state.", "At its size, the gap in r²SCAN is typically 20 to 40% too narrow, by our tests, and can be under half the real one."]}, "run_times": {"this_property": ["r²SCAN+SOC single point with band energies, 3 runs (10 atoms, 192 k-points): from 8 s (bands at 40 k-points) to 19 s (bands at 260 k-points) on 16 vCPUs (AMD EPYC), summing to 44 s.", "BoltzTraP2, band interpolation and Boltzmann transport (10 atoms, 7 bands, 434 irreducible k-points): 9 s on 4 vCPUs (AMD EPYC).", "BoltzTraP2, band interpolation and search for valleys (10 atoms, 7 bands, 434 irreducible k-points): 5 s on 4 vCPUs (AMD EPYC).", "Together these used 13 vCPU-minutes."]}}